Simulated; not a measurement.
{"formula": "ThSiSe", "space_group": "I4/mmm", "property": "surface energy and work function", "of": {"face": "(1 0 1)", "terminations": ["Si, with Se at 0.74 Å beneath it as cut", "Se, with Th at 0.71 Å beneath it as cut"]}, "method": {"name": "r²SCAN on a slab", "program": "dft", "known_error": "In our r²SCAN tests, work functions were 0.2 eV too low on average and up to 0.7 (37 faces of 16 crystals), and five elements' mean surface energies within 21% of measurement; compounds' are untested."}, "notes": ["The surface stress is rough: in our test on one face of a metal, it went from 0.8 to 1.9 N/m with the mesh and the thickness.", "The cut breaks 11.0 Th–Se (3.01 Å), 5.5 Si–Si (2.83 Å), 5.5 Th–Si (3.06 Å) and 5.5 Th–Th (4.00 Å) bonds per nm², for the two new faces together.", "The slab's two sides differ, so its energy and stress are their means, and any pair of numbers is in the order of the terminations.", "The slab is bare and stoichiometric. A learned potential (PET-OMat) chose its cut and starting positions, from which r²SCAN relaxed it, with its middle held. A reconstruction may have been missed, and no other thickness was tried.", "The values leave out spin–orbit coupling.", "The remaining notes are on the crystal's structure and ground state.", "A real form can lie above another if it is made at high pressure or temperature. DFT can also misrank two forms, as r²SCAN puts rutile above anatase, and hcp Co above bcc."], "caution": "The crystal's structure or ground state is in some doubt; see the notes after the results.", "values": {"mean_surface_energy_J_per_m2": 1.17, "work_function_eV": [4.92, 3.69], "mean_tensile_surface_stress_averaged_over_directions_N_per_m": 1.7, "outer_atoms_move_out_from_slab_middle_A": [{"Si": -0.3}, {"Se": 0.09}]}, "structure": {"cell": {"a": 4.002, "c": 17.745}, "sites": [["Th", "4e", 0, 0, 0.1302], ["Si", "4c", 0, 0.5, 0], ["Se", "4e", 0, 0, 0.3113]], "relaxed_in": "r²SCAN", "starting_structure": "a calculated one from the Materials Project", "slab": {"atoms": 24, "thickness_A": 15.6, "surface_cell": {"a": 4.0, "b": 9.31, "gamma": 102.4}}}, "ground_state": {"method": "r²SCAN", "program": "dft", "energy_above_hull_meV_per_atom": 18, "magnetic_order": "none"}, "notes_on_the_results": {"notes": ["Another cut of this face gives 1.13 J/m².", "The remaining notes are on the crystal's structure and ground state.", "The crystal lies 18 meV per atom above another structure of this formula, one from our own calculations in space group Imm2."]}, "run_times": {"this_property": ["The learned potential PET-OMat, first guess at the structure, which DFT may not use (6 atoms): 8 s on 4 vCPUs (AMD EPYC).", "The learned potential PET-OMat, screening and relaxations of candidate slabs, 3 runs (at most 112 atoms): from 36 s (1 face) to 2.0 min (12 faces) on 16 vCPUs (AMD EPYC), summing to 4.0 min.", "r²SCAN relaxation in a fixed cell, 5 runs (cell with vacuum): from 11 s (12 atoms, 81 k-points, 4 steps) to 2.8 min (60 atoms, 18 k-points, 10 steps) on 16 vCPUs, summing to 7.8 min.", "r²SCAN single point, 4 runs: from 34 s (12 atoms, 196 k-points, cell with vacuum) to 74 s (6 atoms, 1,400 k-points) on 4 vCPUs (AMD EPYC), summing to 3.7 min.", "r²SCAN single point, 6 runs: from 29 s (12 atoms, 840 k-points) to 2.5 min (60 atoms, 42 k-points, cell with vacuum) on 16 vCPUs (AMD EPYC), summing to 8.3 min.", "Together these used 5.6 vCPU-hours.", "These runs were for 5 cuts of its faces together."]}}